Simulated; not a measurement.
{"property": "how strain changes a hop's barrier", "host": "bixbyite Y2O3", "formula": "Y2O3", "defect": "an interstitial Ti", "symbol": "Ti_i", "method": "Plane-wave PAW DFT, in a supercell of 160 sites with one k-point away from Γ, Gaussian smearing of 0.01 eV and no symmetry, at 0 K and without vibrations, dispersion or spin–orbit coupling. The starts are the lowest form and the highest saddle of the lowest path for long-range travel that a search with elastic bands had found in r²SCAN, without strain and with an older build. r²SCAN relaxed the atoms to 0.005 eV/Å without strain, and to 0.01 at each strain of the series. The saddle, to twice those forces, came from a minimum-mode search that tested its curvature and order once but not its ends, and was mostly followed by relaxations across that mode and our own Newton steps along it. HSE06 and PBEsol each moved the atoms again, without strain. Each method has its own lattice and elastic constants, and its cutoff's middle is 570 eV in r²SCAN, 510 eV in HSE06 and 510 eV in PBEsol. Each relaxed cell was searched for lower electronic states. A strained one starts from the unstrained structure and magnetic order, so another form may come lower under strain. Dipoles come from the stress less the perfect supercell's, averaged over the defect's own symmetry. Charged formation energies have Kumagai and Oba's correction, with r²SCAN's static permittivity and its slope in the strain. Their dipoles take the band edge's own slope, in place of the program's estimated offset. A barrier is a plain difference of energies.", "known_error": "This kind missed its check against measurements. The main methods missed five measured migration volumes, all small, by 93% of their mean size on average. Only one was in a host with a gap, germanium, where r²SCAN has the right sign but over twice the size. No saddle's anisotropy was checked. A migration volume can depend on the supercell's size, mostly in oxides and Ge. In r²SCAN a larger supercell changed 13 of 77 migration volumes by over 10% and 0.5 Å³, with a median of 19% among those. Ten of them were among the 32 in oxides, and two among the five in Ge.", "definitions": "Strain and stress are positive in tension. The conventional cell's a lies along x and its b in the plane of x and y, and tensors are listed as xx, yy, zz, yz, xz and xy. The elastic dipole is minus the formation energy's slope in the strain, with the atoms' chemical potentials fixed. The relaxation volume is that energy's slope in the pressure, where 1 Å³ is 6.24 meV/GPa. It's the crystal's change of volume at a fixed number of sites. An atom's listed neighbours are only its nearest, and may leave out bonds that are over about a tenth longer. A charged defect's values depend on where its electrons go, and have the Fermi level tied to the valence band's top unless they name the conduction band. Where a strain splits either edge, dipoles and slopes take its mean. The barrier is the saddle's energy over the lowest form's, which needn't lie beside it, and leaves out the defect's formation. The migration dipole is the saddle's less the mean over the lowest form's orientations, and a positive migration volume means that pressure raises the barrier. Under biaxial strain the crystal is a film on the named plane with a free face, and under uniaxial stress a bar along the named direction with free sides, both by linear elasticity. Slopes are for the printed orientation under each equivalent plane or direction. The series takes at each sign the one that lowers the energy most, as if the defect could turn, and does so for the form and the saddle separately, so it gives the easiest copy of this hop, which needn't be enough for long-range travel. The barrier's slopes hold only while a strain splits the lowest form's orientations by less than kT.", "notes": ["In the search its energy depended noticeably on the supercell's size.", "This charge needn't be the stable one at a given Fermi level.", "The series changes the barrier by more than the margin at which the search met another form. No such rival was strained, so at the larger strains this needn't be the barrier to travel."], "host_crystal": {"space_group": "Ia-3", "a_b_c_Å": {"r²SCAN": [10.609, 10.609, 10.609], "HSE06": [10.587, 10.587, 10.587], "PBEsol": [10.544, 10.544, 10.544]}, "volume_per_atom_Å3": {"r²SCAN": 14.93, "HSE06": 14.83, "PBEsol": 14.65}, "bulk_modulus_GPa": {"r²SCAN": 149, "HSE06": 149, "PBEsol": 149}, "elastic_constants_in_r²SCAN_GPa": {"C11": 223, "C12": 112, "C44": 75}, "band_gap_eV": {"r²SCAN": 4.67, "HSE06": 5.69, "PBEsol": 4.12}, "gap_under_pressure_meV_per_GPa": {"r²SCAN": 27.2, "HSE06": 28.9, "PBEsol": 25.6}}, "lowest_form": {"charge": 4, "net_spin_μB": 0, "structure_in_r²SCAN": {"point_group_within_0.1_Å": "2", "in_words": "One Ti lies between the sites, with 4 O at 1.81 to 1.85 Å. The host's other largest moves are O by 0.50 Å, O by 0.50 Å, Y by 0.34 Å and Y by 0.34 Å.", "nearest_atoms_Å": ["Ti 0.00 0.00 0.00", "O -0.95 -1.14 1.04", "O 0.95 -1.14 -1.04", "O 1.21 0.85 1.11", "O -1.21 0.85 -1.11", "Y -0.11 0.28 2.96", "Y 0.10 0.28 -2.96"]}, "Bader_charges_and_volumes_in_r²SCAN": "Ti +2.11 e and 7.3 Å³; the perfect host's O -1.47 e and 16.2 Å³; the perfect host's Y +2.21 e and 12.9 Å³", "elastic_dipole_eV": {"r²SCAN": [21.3, 19.6, 19.7, 0.0, -0.3, 0.0], "HSE06": [22.1, 20.3, 20.4, 0.0, -0.3, 0.0], "PBEsol": [20.8, 19.5, 19.4, 0.0, -0.2, 0.0]}, "relaxation_volume_Å3": {"r²SCAN": 21.7, "HSE06": 22.5, "PBEsol": 21.4}, "relaxation_volume_with_the_Fermi_level_at_the_conduction_band_Å3": {"r²SCAN": 39.1, "HSE06": 41.1, "PBEsol": 37.8}}, "saddle": {"charge": 4, "net_spin_μB": 0, "structure_in_r²SCAN": {"point_group_within_0.1_Å": "1", "in_words": "One Ti lies between the sites, with 4 O at 1.82 to 2.00 Å and 1 O at 2.23 Å. One O lies between the sites, with 1 Ti at 2.00 Å and 3 Y at 2.25 to 2.31 Å. One O lies between the sites, with 1 Y at 2.17 Å, 1 Ti at 2.23 Å and 1 Y at 2.42 Å. A site of O, which in the perfect crystal has 4 neighbours at a mean 2.28 Å, is empty, with 4 Y at 2.32 to 2.48 Å from its middle. A site of O, which in the perfect crystal has 4 neighbours at a mean 2.28 Å, is empty, with 1 Y at 2.20 Å and 3 Y at 2.45 to 2.60 Å from its middle. The host's other largest moves are Y by 0.99 Å, O by 0.63 Å, Y by 0.34 Å and Y by 0.30 Å.", "nearest_atoms_Å": ["O -0.76 1.71 0.92", "Ti 0.10 0.29 -0.19", "O 0.79 -1.69 -0.96", "O 1.04 1.59 -1.06", "O 1.24 -0.06 1.21", "O -1.33 -0.11 -1.39", "Y -0.69 -2.42 0.45", "Y 2.28 -1.47 -2.85", "Y -0.32 3.71 -0.02", "Y -0.24 0.64 2.86", "Y -2.76 1.09 -0.04", "Y -0.39 -3.92 -2.68", "Y -3.10 3.82 2.46", "Y 2.14 -4.37 0.23", "Y -0.44 1.41 -2.90", "Y 3.00 1.00 0.10"]}, "Bader_charges_and_volumes_in_r²SCAN": "Ti +2.19 e and 7.3 Å³; O -1.38 e and 14.8 Å³; O -1.40 e and 17.1 Å³", "elastic_dipole_eV": {"r²SCAN": [25.2, 8.8, 22.2, -7.9, 7.6, 0.0], "HSE06": [25.9, 10.7, 23.0, -8.1, 7.2, -0.1], "PBEsol": [25.1, 10.1, 22.2, -7.5, 7.4, 0.1]}, "relaxation_volume_Å3": {"r²SCAN": 20.2, "HSE06": 21.3, "PBEsol": 20.6}, "relaxation_volume_with_the_Fermi_level_at_the_conduction_band_Å3": {"r²SCAN": 37.6, "HSE06": 39.9, "PBEsol": 37.0}}, "hop": {"largest_moves_between_its_ends": "Ti by (0.2, -1.4, -0.4) Å, Y by (-0.8, -0.8, 0.8) Å and O by (-0.3, 0.7, 0.3) Å", "barrier_eV": {"r²SCAN": 1.95, "HSE06": 1.97, "PBEsol": 1.86}, "migration_dipole_eV": {"r²SCAN": [5.2, -11.2, 2.2, -7.9, 7.6, 0.0], "HSE06": [5.1, -10.1, 2.2, -8.1, 7.2, -0.1], "PBEsol": [5.4, -9.6, 2.5, -7.5, 7.4, 0.1]}, "migration_volume_Å3": {"r²SCAN": -1.4, "HSE06": -1.0, "PBEsol": -0.6}, "slopes_of_the_barrier": {"meV_per_%_of_biaxial_strain": {"(0 0 1)": {"r²SCAN": 83, "HSE06": 72, "PBEsol": 67}, "(0 1 0)": {"r²SCAN": -186, "HSE06": -172, "PBEsol": -176}, "(1 0 0)": {"r²SCAN": 142, "HSE06": 129, "PBEsol": 126}}, "meV_per_%_of_strain_under_uniaxial_stress": {"[1 1 0], [1 -1 0]": {"r²SCAN": 33, "HSE06": 29, "PBEsol": 27}, "[1 0 -1]": {"r²SCAN": 16, "HSE06": 17, "PBEsol": 18}, "[1 0 1]": {"r²SCAN": -166, "HSE06": -155, "PBEsol": -159}, "[0 1 -1]": {"r²SCAN": -38, "HSE06": -46, "PBEsol": -39}, "[0 1 1]": {"r²SCAN": 152, "HSE06": 149, "PBEsol": 140}}}, "classical_rates_with_an_assumed_prefactor_of_1e13_per_s": {"at_400_°C": {"log10_of_hops_per_s": {"r²SCAN": -1.6, "HSE06": -1.8, "PBEsol": -0.9}, "factor_at_1_GPa_of_pressure": {"r²SCAN": 1.2, "HSE06": 1.1, "PBEsol": 1.1}, "range_of_the_methods_in_decades": 0.9}}}, "agreement_of_the_methods": "Each of the defect's volumes and slopes has 3 methods. Of the 13 that aren't close to zero, they agree on every sign, and their range is a median 8% of the largest size.", "series_in_r²SCAN": {"hydrostatic_pressure": {"volume_change_%": [-1.5, 0.0, 1.5], "pressure_GPa": [2.31, 0.0, -2.16], "lowest_form": {"mean_distance_from_Ti_to_its_4_nearest_O_Å": [1.832, 1.83, 1.828]}, "saddle": {"mean_distance_from_Ti_to_its_4_nearest_O_Å": [1.904, 1.891, 1.884]}, "barrier_eV": [1.917, 1.948, 1.955]}, "biaxial_strain_on_(0 0 1)_unless_another_is_named": {"strain_%": [-2.0, -1.0, 0.0, 1.0, 2.0], "stress_GPa": [-4.7, -2.29, 0.0, 2.16, 4.2], "volume_change_per_unit_strain": 0.99, "lowest_form": {"plane": ["(1 0 0)", "(1 0 0)", null, "(0 1 0)", "(0 1 0)"], "mean_distance_from_Ti_to_its_4_nearest_O_Å": [1.831, 1.831, 1.83, 1.828, 1.827]}, "saddle": {"plane": ["(1 0 0)", "(1 0 0)", null, "(0 1 0)", "(0 1 0)"], "mean_distance_from_Ti_to_its_4_nearest_O_Å": [1.899, 1.901, 1.891, 1.895, 1.893]}, "barrier_eV": [1.636, 1.802, 1.948, 1.756, 1.549]}, "uniaxial_stress_along_[1 1 0]_unless_another_is_named": {"strain_%": [-1.0, 0.0, 1.0], "stress_GPa": [-1.81, 0.0, 1.76], "volume_change_per_unit_strain": 0.4, "lowest_form": {"direction": ["[0 1 -1]", null, "[1 0 -1]"], "mean_distance_from_Ti_to_its_4_nearest_O_Å": [1.83, 1.83, 1.827]}, "saddle": {"direction": ["[0 1 1]", null, "[1 0 1]"], "mean_distance_from_Ti_to_its_4_nearest_O_Å": [1.896, 1.891, 1.897]}, "barrier_eV": [1.792, 1.948, 1.778]}}, "run_times": ["r²SCAN relaxation and search for lower states of the perfect supercell, in the DFT code (160 atoms): 117 s on 16 vCPUs (AMD EPYC).", "r²SCAN relaxation and search for lower states, in the DFT code (161 atoms): 257 s on 16 vCPUs (AMD EPYC 9755).", "r²SCAN relaxations and searches for lower states under strain of the perfect supercell, in the DFT code, 7 runs (160 atoms): 205 to 466 s each on 16 vCPUs (AMD EPYC).", "r²SCAN relaxations and searches for lower states under strain, in the DFT code (161 atoms): 1,873 s on 16 vCPUs (Intel Xeon 6975P-C).", "r²SCAN saddle search and search for lower states, in the DFT code (161 atoms): 961 s on 16 vCPUs (Intel Xeon 6975P-C).", "r²SCAN saddle searches and searches for lower states under strain, in the DFT code (161 atoms): 1,820 s on 16 vCPUs (Intel Xeon 6975P-C).", "HSE06 relaxation and search for lower states of the perfect supercell, in the DFT code (160 atoms): 39 s on one H200.", "HSE06 relaxation and search for lower states, in the DFT code (161 atoms): 44 s on one H100.", "HSE06 saddle search and search for lower states, in the DFT code (161 atoms): 44 s on one H100.", "PBEsol relaxation and search for lower states of the perfect supercell, in the DFT code (160 atoms): 136 s on 8 vCPUs (AMD EPYC).", "PBEsol relaxation and search for lower states, in the DFT code (161 atoms): 168 s on 8 vCPUs (AMD EPYC 9755).", "PBEsol saddle search and search for lower states, in the DFT code (161 atoms): 261 s on 8 vCPUs (AMD EPYC 9755)."]}